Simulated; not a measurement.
{"film": "amorphous In–Zn oxide (In:Zn = 1:5)", "defect": "one added H", "method": "Plane-wave PAW DFT in VASP 6.6.1, with the potentials In_d, Ga_d_GW, Zn, O and H, at 450 eV, in a periodic amorphous cell of about 72 metal atoms, made self-consistent at the one k-point (¼, ¼, ¼). Each run begins with a rough one in PBEsol, which in a charged cell gives a BRMIX warning, as it starts from neutral atoms. Every run is a single point at a structure that r²SCAN relaxed in our DFT code, in a cell that a learned potential had quenched. A defect's structure is a minimum from a search about one site. It needn't be the lowest there, nor its charge the stable one. The cell has one defect for about 100 O, and a uniform background cancels any charge. Its O are matched to the perfect film's by the least movement, which also names any vacant site, and a distance from the defect is from the nearest of that site and its H. r²SCAN and LAK are meta-GGAs, and HSE06 is a screened hybrid. A quadrupole coupling, as NMR sees it, is C_Q = eQV_zz/h, where V_zz is the largest principal value in size of the electric field gradient at the nucleus, with the atoms at rest and no spin. η is that tensor's asymmetry, from 0 to 1, and near 1 the sign of C_Q means little. Q is 2.85783 for ²H, −25.58 for ¹⁷O, 772 for ¹¹⁵In, 107 for ⁷¹Ga and 122 for ⁶⁷Zn, in mb (Pyykkö, Mol. Phys. 116, 1328, 2018), the last good to 8%. The cores are frozen, so their polarisation is left out. The atoms described are any H, any hydroxyl's O, the nearest metal to any H on metal and, where electrons are trapped, the nearby metal or pair of metals whose spheres gain most s electrons in r²SCAN. Beside an H, those must also match the metals that hold the electrons in our DFT code. If that leaves no O or no metal, the most changed one is added, which is that within 4 Å whose 1s level the defect moves most, up or down. In, Ga and Zn count as bonded to O within 2.65, 2.35 and 2.5 Å, and to H within 2.45, 2.2 and 2.25, and H to O within 1.3.", "film's_making": "The film is modelled by 6 cubic, periodic and stoichiometric cells of 150 atoms, with no surface and no hydrogen of their own. A learned potential cooled each from a melt, at 30 K/ps from 1,900 to 700 K, at no pressure. Most compositions were cooled more slowly, but those like this one then tend to crystallise. 2 more of this film's cells were dropped for beginning to crystallise. r²SCAN relaxed the cells to zero pressure, though a cube keeps a shear stress of about 1 GPa, and aged them: it put a vacancy (neutral, and +2) or a proton at each O, or a hydride beside each metal atom, relaxed, undid that and relaxed again, and kept any form that was over 0.04 eV lower with no O–O or metal–metal bond. A wider search can still find lower ones. A sputtered or ALD film isn't made so, and its structure may differ.", "known_errors": "Against PySCF's r²SCAN with all electrons in 11 small molecules, the gradients at In, Ga and Zn were on average 10 to 12% too small with the usual potentials, and 2 to 4% with semicore ones, which free the next s and p shells. With either they were about 4% too small at O, and 3% too large at H. In four cells of amorphous InGaZnO₄, semicore potentials raised In's by 10%, Ga's by 9% and Zn's by 4%. No value here is corrected for that. In five defects' cells with the usual potentials, a cutoff of 600 eV or four k-points moved an element's in r²SCAN by under 1% on average. No larger cell was tried, and no second code has repeated a film.", "lab_check": "Against seven measured couplings of Zn, Ga and O in crystalline oxides and hydroxides, r²SCAN's median miss was 20%, which misses our bar of 15%, LAK's 20% and HSE06's 18%. r²SCAN's were 20 to 26% too small at three Ga, 43% at the one Zn, and up to 17% too large at three O. With semicore potentials, which we tried afterwards, its median miss was 18%. We found none at In or H, or in a film.", "series": "Quadrupole couplings: added H atoms in amorphous In–Zn oxide (In:Zn = 1:5)", "cell": {"name": "cell 3, site 88", "atoms_with_no_defect": "In12 Zn60 O78", "side_Å": 12.24, "film's_density_g/cm³": 5.92}, "charge": "−1", "hydrogen_is": "a hydroxyl", "atoms_within_4_Å_of_the_defect_or_described_below,_by_their_numbers_in_this_cell,_xyz_in_Å": "H 150: 0.00 0.00 0.00; O 88: -0.65 0.13 -0.75; O 136: 1.06 0.30 1.16; Zn 63: 0.46 1.17 -2.03; Zn 16: -0.46 0.68 2.35; Zn 55: -1.73 -1.32 -1.67; Zn 26: -2.74 0.03 0.27; Zn 14: 1.92 -1.42 1.54; O 140: 0.66 2.76 -0.65; In 11: 2.39 1.69 0.25; Zn 33: -1.03 2.79 0.26; Zn 38: 1.43 -1.91 -1.97; O 126: -2.27 -2.12 0.09; O 76: 2.54 -1.86 -0.29; O 123: -2.31 0.09 2.27; O 100: 2.50 1.19 -1.78; O 91: -2.74 2.01 -0.33; O 127: -0.39 -2.31 -2.52; O 141: -0.65 2.64 2.18; Zn 59: -1.07 -3.55 0.61; O 113: -3.29 -0.20 -1.97; O 79: 0.98 -2.46 2.88; Zn 13: 0.31 0.74 -4.36", "about_this_form": ["A wider search in r²SCAN has since found a lower form at this site and charge.", "In r²SCAN this form's highest filled level lies over the conduction edge or within 0.3 eV of it, so in a larger cell the band may take its electrons.", "Its H is bonded as at charge +1, and metals nearby trap the two further electrons. Except in Ga-rich films with no In, such forms nearly always lie over their site's form at +1 in HSE06, even with the Fermi level at the conduction edge."], "nuclei": [{"nucleus": "²H of atom 150", "is": "a hydroxyl's H", "neighbours_(and_how_many_O_each_metal_has)": "nearest O at 1.002 and 1.60 Å; its O has Zn at 1.98 Å (3 O), Zn at 2.02 Å (4 O), Zn at 2.34 Å (6 O)", "C_Q_MHz": {"r²SCAN": 0.189, "LAK": 0.186, "HSE06": 0.189}, "η": {"r²SCAN": 0.07, "LAK": 0.07, "HSE06": 0.07}}, {"nucleus": "¹⁷O of atom 88", "is": "a hydroxyl's O", "neighbours_(and_how_many_O_each_metal_has)": "Zn at 1.98 Å (3 O), Zn at 2.02 Å (4 O), Zn at 2.34 Å (6 O); H at 1.002 Å", "from_the_defect_Å": 1.0, "in_the_perfect_film": "Zn at 1.88 Å (4 O), Zn at 1.98 Å (4 O), Zn at 2.12 Å (4 O), In at 2.30 Å (6 O)", "moved_from_there_Å": 1.85, "in_the_perfect_film_in_r²SCAN": {"C_Q_MHz": 2.93, "η": 0.78}, "C_Q_MHz": {"r²SCAN": 4.31, "LAK": -4.49, "HSE06": 4.35}, "η": {"r²SCAN": 0.95, "LAK": 0.92, "HSE06": 0.97}}, {"nucleus": "⁶⁷Zn of atom 13", "is": "a metal with a share of the trapped electrons", "neighbours": "O at 1.95 and 2.00 Å; nearest metal Zn at 2.37 Å", "from_the_defect_Å": 4.43, "in_the_perfect_film": "O at 1.98, 2.02, 2.02 and 2.19 Å; nearest metal Zn at 3.00 Å", "moved_from_there_Å": 0.68, "s_electrons_gained_in_r²SCAN": 0.18, "in_the_perfect_film_in_r²SCAN": {"C_Q_MHz": -17.3, "η": 0.86}, "C_Q_MHz": {"r²SCAN": 41.5, "LAK": 42.5, "HSE06": 42.3}, "η": {"r²SCAN": 0.38, "LAK": 0.4, "HSE06": 0.41}}, {"nucleus": "⁶⁷Zn of atom 63", "is": "a metal with a share of the trapped electrons", "neighbours": "O at 1.98, 2.05 and 2.12 Å; nearest metal Zn at 2.37 Å", "from_the_defect_Å": 2.39, "in_the_perfect_film": "O at 1.88, 2.02, 2.07 and 2.11 Å; nearest metal In at 2.70 Å", "moved_from_there_Å": 0.78, "s_electrons_gained_in_r²SCAN": 0.08, "in_the_perfect_film_in_r²SCAN": {"C_Q_MHz": -25.7, "η": 0.34}, "C_Q_MHz": {"r²SCAN": 23.7, "LAK": 24.5, "HSE06": 24.7}, "η": {"r²SCAN": 0.37, "LAK": 0.4, "HSE06": 0.41}}], "other_atoms_within_4_Å": {"columns": "the atom (and its neighbours), its distance from the defect in Å, C_Q in MHz in the perfect film in r²SCAN, the same here in r²SCAN, LAK and HSE06, and η here in r²SCAN", "rows": ["O 136 (InZn2, was InZn3) 1.60 2.63 -3.56 -3.46 -3.70 0.80", "Zn 16 (4 O) 2.49 -11.0 -15.1 -15.4 -15.8 0.27", "Zn 55 (4 O) 2.74 39.1 -25.1 -25.3 -26.3 0.53", "Zn 26 (6 O, was 5 O) 2.76 9.7 -6.8 -7.0 -6.9 0.53", "Zn 14 (4 O) 2.84 -17.2 15.3 15.7 15.7 0.87", "O 140 (InZn3) 2.91 -2.15 -2.35 -2.20 -2.49 0.82", "In 11 (5 O) 2.94 350 -235 -233 -250 0.94", "Zn 33 (4 O) 2.99 13.1 16.3 16.6 16.8 0.90", "Zn 38 (4 O) 3.10 19.4 19.9 20.4 20.4 0.88", "O 126 (Zn4) 3.11 -3.23 -2.53 -2.46 -2.58 0.59", "O 76 (InZn3) 3.16 1.66 1.52 1.48 1.46 0.66", "O 123 (Zn4) 3.24 4.12 4.22 4.00 4.36 0.20", "O 100 (InZn3) 3.29 -2.19 -1.92 -1.79 -2.12 0.73", "O 91 (InZn3) 3.41 1.59 -1.99 -1.92 -2.09 0.81", "O 127 (Zn4) 3.44 -1.81 -1.41 -1.37 -1.41 0.65", "O 141 (Zn4) 3.48 1.63 1.88 1.80 1.90 0.51", "Zn 59 (4 O) 3.76 -25.7 -27.6 -27.9 -29.3 0.65", "O 113 (InZn3) 3.84 -2.26 3.19 2.98 3.34 0.20", "O 79 (In2Zn) 3.92 5.38 5.27 4.87 5.53 0.35"]}, "run_times": ["r²SCAN ground state, with core levels and field gradients, in VASP, 2 runs (150 to 151 atoms): 383 to 518 s each on 16 vCPUs (AMD EPYC).", "LAK ground state, with core levels and field gradients, in VASP (151 atoms): 620 s on 16 vCPUs (AMD EPYC).", "HSE06 ground state, with core levels and field gradients, in VASP (151 atoms): 1,657 s on 16 vCPUs (AMD EPYC)."]}